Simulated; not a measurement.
{"formula": "CaAu2", "space_group": "Imma", "property": "surface energy and work function", "of": {"face": "(1 0 1)", "termination": "2 Au, with Ca at 1.19 Å beneath it as cut"}, "method": {"name": "r²SCAN on a slab", "program": "dft", "known_error": "In our r²SCAN tests, work functions were 0.2 eV too low on average and up to 0.7 (37 faces of 16 crystals), and five elements' mean surface energies within 21% of measurement; compounds' are untested."}, "notes": ["The surface stress is rough: in our test on one face of a metal, it went from 0.8 to 1.9 N/m with the mesh and the thickness.", "The cut breaks 24.0 Ca–Au (3.21 to 3.23 Å) and 12.0 Au–Au (2.71 to 2.73 Å) bonds per nm², for the two new faces together.", "The slab is bare and stoichiometric. A learned potential (PET-OMat) chose its cut and starting positions, from which r²SCAN relaxed it. A reconstruction may have been missed, and no other thickness was tried.", "The values leave out spin–orbit coupling."], "caution": "The crystal's structure or ground state is in some doubt; see the notes after the results.", "values": {"surface_energy_J_per_m2": 1.02, "work_function_eV": 4.45, "tensile_surface_stress_averaged_over_directions_N_per_m": 1.0, "outer_atoms_move_out_from_slab_middle_A": {"Au": -0.03}}, "structure": {"cell": {"a": 4.599, "b": 7.076, "c": 8.244}, "sites": [["Ca", "4e", 0, 0.25, 0.0423], ["Au", "8h", 0, 0.04, 0.6608]], "relaxed_in": "r²SCAN", "starting_structure": "a measured one from the Crystallography Open Database", "slab": {"atoms": 24, "thickness_A": 16.1, "surface_cell": {"a": 5.9, "b": 5.9, "gamma": 106.3}}}, "ground_state": {"method": "r²SCAN", "program": "dft", "energy_above_hull_meV_per_atom": 0, "magnetic_order": "none"}, "notes_on_the_results": {"notes": ["Another cut of this face gives 0.99 J/m².", "The remaining notes are on the crystal's structure and ground state.", "Learned potentials relaxed some other structures of this formula and put them higher, and DFT didn't calculate them, so one may still be lower."]}, "run_times": {"this_property": ["The learned potential PET-OMat, first guess at the structure, which DFT may not use (6 atoms): 11 s on 4 vCPUs (AMD EPYC).", "The learned potential PET-OMat, screening and relaxations of candidate slabs, 4 runs (at most 112 atoms): from 42 s (1 face) to 2.6 min (12 faces) on 16 vCPUs (AMD EPYC), summing to 4.9 min.", "r²SCAN relaxation in a fixed cell, 6 runs (cell with vacuum, 4 steps): from 26 s (18 atoms, 64 k-points) to 50 s (24 atoms, 48 k-points) on 16 vCPUs (AMD EPYC), summing to 3.6 min.", "r²SCAN single point, 9 runs: from 18 s (6 atoms, 1,536 k-points) to 1.8 min (24 atoms, 96 k-points, cell with vacuum) on 16 vCPUs (AMD EPYC), summing to 6.6 min.", "Together these used 4.1 vCPU-hours.", "These runs were for 6 cuts of its faces together."]}}